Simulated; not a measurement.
{"formula": "CoInGa2O6", "space_group": "C2/c", "property": "electronic permittivity and Born charges", "method": {"name": "HSE06 perturbation theory, with the ions held, on the structure from r²SCAN+U (U = 2.3 eV on Co), in its magnetic order and averaged over that order's domains", "program": "dft", "known_error": "In our tests of HSE06 on 15 magnetic insulators, beside four in which it gave no value or didn't finish, the electronic permittivity was typically 6% from the measured one, and no crystal's mean error was much over 10%, except in two compounds of Eu, whose values were 20 and 51% too high."}, "notes": ["The indices and the reflectance, at normal incidence, hold well below the gap and above the vibrations, and the polarisability is by Clausius and Mossotti's relation. A single permittivity is a mean over directions, and the single index and the reflectance follow from the mean electronic permittivity. The principal indices are listed lowest first, and the birefringence is their spread.", "Tensors have x along a and y in the plane of a and b, and a Born tensor is that of the atom at its site's listed position, with a row for each direction of the field. An element's sites are numbered in the structure's order.", "The structure's stability wasn't tested in HSE06.", "The remaining notes are on the crystal's structure and ground state.", "In our tests on oxides, the gap in r²SCAN with a U missed measured ones by 0.5 eV on average, and was about as often too wide as too narrow.", "r²SCAN+U can choose the wrong magnetic order, or give one to a crystal that really has none."], "values": {"electronic_permittivity": 4.42, "refractive_index": 2.1, "principal_refractive_indices": [2.009, 2.036, 2.251], "birefringence": 0.243, "reflectance_below_the_gap": 0.126, "electronic_polarisability_Å3_per_formula_unit": 14.7, "electronic_permittivity_tensor": [[4.05, 0, 0.11], [0, 4.15, 0], [0.11, 0, 5.06]], "born_charges_e": [{"site": "Co", "mean": 3.01, "tensor": [[2.64, 0, -0.25], [0, 2.78, 0], [-0.09, 0, 3.61]]}, {"site": "In", "mean": 3.37, "tensor": [[2.7, 0, 0.04], [0, 3.71, 0], [-0.66, 0, 3.7]]}, {"site": "Ga", "mean": 3.06, "tensor": [[3.22, -0.06, 0.17], [0.07, 2.72, 0.18], [0.29, -0.53, 3.24]]}, {"site": "O1", "mean": -2.0, "tensor": [[-1.36, 0.35, -0.46], [0.32, -1.7, 0.07], [-0.35, 0.2, -2.95]]}, {"site": "O2", "mean": -2.18, "tensor": [[-2.6, -0.02, -0.14], [-0.14, -2.1, -0.04], [-0.06, 0.08, -1.85]]}, {"site": "O3", "mean": -2.06, "tensor": [[-1.94, 0.45, 0.53], [0.46, -2.16, 0.14], [0.49, -0.05, -2.1]]}]}, "structure": {"cell": {"a": 9.642, "b": 9.2, "c": 5.286, "beta": 100.14}, "sites": [["Co", "4e", 0, 0.2225, 0.25], ["In", "4e", 0, 0.5932, 0.25], ["Ga", "8f", 0.1867, 0.0895, 0.7958], ["O", "8f", 0.1072, 0.2377, 0.5863], ["O", "8f", 0.1171, 0.4059, 0.1358], ["O", "8f", 0.1358, 0.0814, 0.1183]], "relaxed_in": "r²SCAN+U (U = 2.3 eV on Co)", "starting_structure": "a calculated one from the Alexandria database"}, "ground_state": {"method": "r²SCAN+U", "program": "dft", "energy_above_hull_meV_per_atom": 75, "magnetic_order": "antiferromagnetic", "kind_of_order_is_decided_in_this_method": false}, "run_times": {"this_property": ["HSE06 single point (40 atoms, 12 k-points, spin-polarised): 17 min on 16 vCPUs (Intel Xeon).", "HSE06 DFPT permittivity and Born charges with their ground state (40 atoms, 12 k-points, further k-points of its own for the field's response, spin-polarised): 17 min on 32 vCPUs (Intel Xeon).", "Together these used 13 vCPU-hours."]}}